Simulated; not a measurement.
{"formula": "Cu2Au3Zn4", "space_group": "Immm", "property": "orbital make-up of the electronic states", "method": {"name": "r²SCAN, with Löwdin's projections of the states", "program": "our DFT code", "known_error": "In our tests on 61 crystals, our DFT code and VASP agreed within 0.05 eV on a centre and 1 point on a share nine times in ten, but another choice of orbitals often changes a share by 10 to 60% of itself, and typically moves a centre by 0.1 eV, or by 0.3 for an early metal's d and 0.7 for a metal's p."}, "notes": ["Our DFT code projects the states on free atoms' orbitals, made orthogonal by Löwdin's method, and our own script averages over energy, so counts and shares are approximate.", "A shell's centre is the mean energy of the middle 80% of its filled states, over all its element's atoms, and its marks are the means around their 10% and 90% points. Its count includes its share of the bonds, so a formally empty shell has one too.", "In our tests against measurement (in arXiv:1505.05245 and arXiv:2007.11150), r²SCAN put the d states of Zn and Cd 1.6 to 3.2 eV too high.", "Energies are from the Fermi level, and states are counted down to −12 eV, or −17 for Zn 3d. A shell may have gaps between its marks, so its centre is a mean and needn't be a level. Weight in a distant band can pull a mark far out, and the centre too.", "Densities of states are of both spins, and are converged to about 5%, except beside narrow peaks and in dips. Those at the Fermi level are averaged over about 0.1 eV, so beside a steep edge they take in its tail.", "These states are calculated without spin–orbit coupling, which would split Au 5d."], "caution": "Some of these results are doubtful; see the notes after them.", "structure": {"cell": {"a": 2.861, "b": 7.211, "c": 13.018}, "sites": [["Cu", "4g", 0, 0.3279, 0], ["Au", "2b", 0, 0.5, 0.5], ["Au", "4i", 0, 0, 0.3485], ["Zn", "8l", 0, 0.1775, 0.1679]], "relaxed_in": "r²SCAN", "starting_structure": "a calculated one from the Alexandria database"}, "values": {"filled_shells": {"Cu 3d": {"electrons_per_atom": 9.8, "centre_eV": -2.82, "lower_mark_eV": -4.5, "upper_mark_eV": -2.0}, "Au 5d": {"electrons_per_atom": 9.8, "centre_eV": -5.06, "lower_mark_eV": -6.8, "upper_mark_eV": -3.1}, "Zn 3d": {"electrons_per_atom": 10.0, "centre_eV": -7.77, "lower_mark_eV": -8.2, "upper_mark_eV": -6.9}}, "states_at_the_fermi_level_per_eV_per_atom": 0.33, "mean_states_per_eV_per_atom_in_ranges_from_the_fermi_level": {"−1.5 to 0 eV": 0.31, "−0.3 to 0 eV": 0.31, "0 to 0.3 eV": 0.31, "0 to 1.5 eV": 0.25}, "shares_at_the_fermi_level_percent": {"Au 5d": 10, "Cu 3d": 7, "Zn 3d": 1, "the rest": 83}, "states_at_the_fermi_level_per_eV_per_atom_of_its_element": {"Cu 3d": 0.097, "Au 5d": 0.093, "Zn 3d": 0.006}}, "ground_state": {"method": "r²SCAN", "program": "our DFT code", "energy_above_hull_meV_per_atom": 95, "magnetic_order": "none"}, "notes_on_the_results": {"notes": ["Within 1.5 eV of the Fermi level the density of states, per eV and atom and averaged over about 0.1 eV, is highest (0.36) at −0.95 eV. Within 1.5 eV of the Fermi level it is lowest (0.18) at the upper end of that range.", "The rest of the states lies in shells that aren't named, such as most elements' outer s, or in no orbital, as between the atoms. At the Fermi level it is so large that the named shells are a poor description. Most metals' empty p shells aren't projected on, so their neighbours' counts and shares take in part of that weight."]}, "run_times": {"this_property": ["Our DFT code, r²SCAN single point with density of states (9 atoms, 13×13×13 k-mesh, 23×23×23 k-mesh for the density of states): 2.5 min on 16 vCPUs (Intel Xeon)."]}}